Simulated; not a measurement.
{"formula": "Zr5Fe4Ru", "space_group": "P4/mmm", "property": "magnetic moments under pressure", "method": {"name": "r²SCAN, from cells of slightly less and more volume with the shape and atoms relaxed, at 0 K", "program": "dft", "known_error": "In our tests of r²SCAN on three strongly magnetic metals, the net moment's fall with pressure was within 12% of the measured one in two of them, but three times too small in YFe₂, and in 29 crystals whose d ln m/d ln V was 1 or more, another meta-GGA found no magnetic order in half, and typically differed by a factor of two in the rest."}, "notes": ["The remaining notes are on the crystal's structure and ground state.", "r²SCAN puts the magnetic metals Cr, Fe and Co too low in energy beside many of their compounds, so one that has been made can seem unstable, most of all where that element is among its competing phases.", "r²SCAN can give a metal moments that are too large, or that the real one lacks, and can choose the wrong order."], "structure": {"cell": {"a": 3.217, "c": 15.856}, "sites": [["Zr", "1a", 0, 0, 0], ["Zr", "2g", 0, 0, 0.1982], ["Zr", "2g", 0, 0, 0.3961], ["Fe", "2h", 0.5, 0.5, 0.0992], ["Fe", "2h", 0.5, 0.5, 0.2979], ["Ru", "1d", 0.5, 0.5, 0.5]], "relaxed_in": "r²SCAN", "starting_structure": "a calculated one from the Alexandria database"}, "values": {"log_moment_slope_with_log_volume": 3.11, "hydrostatic_bulk_modulus_GPa": 139}, "ground_state": {"method": "r²SCAN", "program": "dft", "energy_above_hull_meV_per_atom": 94, "magnetic_order": "antiferromagnetic"}, "notes_on_the_results": {"notes": ["With 2% less and more volume (steps of 0.02 in ln V), and the shape and atoms relaxed, in the same magnetic order, the pressure changes by +2.94 and −2.61 GPa, which is a bulk modulus of 139 GPa. Each 1% of volume changes a by 0.33% and c by 0.34%.", "The integral of the spin density's size, which is 0.79 μB per atom, changes by −5.81% when squeezed and by +6.63% when stretched, so d ln m/d ln V is 3.11."]}, "run_times": {"this_property": ["r²SCAN relaxation in a fixed cell, 5 runs (10 atoms, 512 k-points, spin-polarised): from 39 s (1 step) to 64 s (3 steps) on 16 vCPUs (Intel Xeon), summing to 4.3 min."]}}